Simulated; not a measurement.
{"step": "MoOF4* → MoF4* + O*", "covered_by": "H*, 12 in the cell, or 10.7 a nm²", "face": "Mo(110)", "about": "Part of a network of reactions for the thermal atomic layer deposition of Mo on itself. The slab was cut from the crystal at rev-vdW-DF2's lattice (a = 3.149 Å), and is 6.7 Å thick, with its lowest 50% of atoms held. In rev-vdW-DF2's tests of this slab with Cl, CO and an adatom, a finer k-mesh than the energies' moved an energy of adsorption by up to 0.03 eV (1.5%), a wider cell (where the site was the same) by 0.02 eV (0.8%), and more held layers by 0.02 eV (0.9%), where the percentages are of those energies' mean size. ", "method": "Plane-wave PAW DFT in our DFT code. rev-vdW-DF2 made the structures and vibrations, from starts that learned potentials proposed, and r²SCAN+rVV10, optB88-vdW and RPBE are single points on those structures. optB88-vdW is close kin to rev-vdW-DF2, so their agreement shows little. RPBE has no dispersion, so it binds large fragments too weakly, to the slab and to each other. A star marks what is adsorbed. Energies are electronic, with no zero-point energy unless they say so. PET-MAD ran with D3 dispersion. The slab is Mo64, with its lowest 32 atoms held, in a cell of 1.12 nm² by 22.5 Å, with a dipole correction. Its k-mesh is 2×2 shifted for structures and 3×3 for energies, which are extrapolated from a Gaussian smearing of 0.2 eV. Each energy had a search for lower electronic states. rev-vdW-DF2's also tested for a magnet, and the other methods have spin only where it found one. In a bond or a structure the slab's atoms are marked (s) and the layer's (l), and z is from the slab's highest atom under the layer alone. Atoms count as bonded within 1.22 times the sum of their covalent radii plus 0.1 Å, and hollows of different stacking aren't told apart. Wavenumbers are with the slab held still, so by the reduced mass the stretch of a bond to one of its atoms is too low, by up to about half where that atom is much the lighter. The layer is held still too, so the stretch of a heavy atom's bond to one of its light atoms can be several times too low. The layer's copies are spectators, and whatever the equation names is added to them. Every structure has that same count, which stay whole on the slab but are arranged anew, and its energy is taken against the layer alone, as its own search arranged it, which needn't be the lowest way. What is added can squeeze the spectators into the rest of a small cell, which can cost more than on a wide face at this coverage. Only a metal atom that is added, bare or in a complex, may bond to spectators, and not if one of its ligands is their like. Any other bond to one counts as another species, and so as another step. Whether such a layer would form, or last at a process's temperature, isn't tested here. Each reactant and product is at its lowest found, in a cell of its own with the whole layer. But MoOF4* was sought by landing the free molecule, so a lower form may lie behind a barrier. A path may pass through such a form, and the values still count from the given one.", "the_layer_alone_in_rev-vdW-DF2": {"copies_by_their_bonds": {"H to 3 Mo": 12}}, "search": "The learned potential PET-MAD began 18 scans and 40 guesses with the bonds half made, tried tops in 80 further arrangements of the spectators, and refined the lowest. DFT tried 3 of its lowest paths, and a lower one may exist. Moves between sites, of the spectators too, are taken to be faster than the step.", "known_errors": ["Against 15 barriers of small molecules on Ru, Rh, Ir and NiAl, derived from measurements (three are those of functionals that match molecular beams, one of them RPBE), the mean absolute error was 0.41 eV (46% of the mean size) in rev-vdW-DF2, 0.50 (55%) in r²SCAN+rVV10, 0.35 (39%) in optB88-vdW and 0.16 (18%) in RPBE. On average rev-vdW-DF2 put the 7 from the gas 0.56 eV (77%) too low, the 5 splittings on the surface 0.29 eV (31%) too low and the 3 recombinations 0.28 eV (22%) too high. In rev-vdW-DF2, 29 differences between them of over 0.2 eV (0.87 on average) were 58% off, and 86% had the right sign. So rev-vdW-DF2 missed our pass mark (0.2 eV and 25%, with differences under 50% off and 85% right in sign). RPBE met it. Trends between faces are barely tested. No measured case had a halogen, a precursor or a large ligand, or was on Mo or a silicide.", "In all 26 whole reactions that were checked against tabulated enthalpies (of metal halides, carbonyls and RuO₄), all four methods put the way from the gaseous precursor to the film too far uphill, by a mean 1.6 to 1.9 eV a molecule (47% to 57% of the mean size). Their spread doesn't show this error, and how it's shared among the steps is unknown.", "That check is of clean faces. Among spectators only two values were checked, water's binding among O on Ru and CO's barrier to burning among O on Rh (with 0.44 of a layer, against the measured 0.5), and the mean absolute error was 0.18 eV (20% of the mean size) in rev-vdW-DF2, 0.33 (37%) in r²SCAN+rVV10, 0.18 (21%) in optB88-vdW and 0.27 (30%) in RPBE. These are too few for a pass.", "A lower arrangement may exist. A fragment that is no step's reactant has seldom had such a start.", "Of 161 random states and tops on covered faces, a search twice as long from another seed found one lower by over 0.1 eV for 29 (18%), by 1.12 eV at most, and only a higher one for 25. It found one for 1 of the 2 that had none.", "In 14 random cases with no spin in the narrower cells, VASP's r²SCAN+rVV10 gave the saddles' heights over their two ends within 0.008 eV of this program's on average (1.0% of their mean size), and 0.04 eV at worst."], "outcome": "The top is a saddle that was converged on DFT's forces, with a negative curvature along its mode. DFT relaxations from its two sides gave the structures before and after it. Those could stop at 0.05 eV/Å, so either may be a shelf and no true minimum. The Mo–O distance is already 2.72 Å in the minimum before this saddle, which is past what counts as a bond. DFT also followed that first stretch, and its top lies 0.15 eV lower in rev-vdW-DF2.", "top_above_the_reactants_eV": {"covered": {"rev-vdW-DF2": 0.26, "r²SCAN+rVV10": 0.2, "optB88-vdW": 0.24, "RPBE": 0.31, "range": "0.11 eV, 44% of their mean size (0.06 eV without RPBE)"}, "clean": {"rev-vdW-DF2": 0.13, "r²SCAN+rVV10": 0.12, "optB88-vdW": 0.12, "RPBE": 0.1}}, "top_above_the_free_molecule_eV": {"covered": {"rev-vdW-DF2": -2.69, "r²SCAN+rVV10": -3.28, "optB88-vdW": -2.77, "RPBE": -1.02, "range": "2.26 eV, 93% of their mean size (0.59 eV without RPBE)", "signs": "agree"}, "clean": {"rev-vdW-DF2": -3.48, "r²SCAN+rVV10": -4.07, "optB88-vdW": -3.59, "RPBE": -1.91}}, "rise_of_the_top_from_the_clean_face_eV": {"rev-vdW-DF2": 0.78, "r²SCAN+rVV10": 0.79, "optB88-vdW": 0.82, "RPBE": 0.89, "range": "0.11 eV, 13% of their mean size (0.04 eV without RPBE)", "signs": "agree"}, "entrance": "PET-MAD pressed the molecule through the layer onto the slab and lifted it off in several ways, and DFT relaxed only the highest point of the lowest one or two, with the height of its centre held and springs that keep its bonds from stretching far, which can raise it. A point whose layer then moved by over 0.8 Å is passed over, so the easiest way in may be lower. It lay 2.2 Å from the slab, and at -0.63 eV against the free molecule in rev-vdW-DF2. So no clear barrier over the gas was seen, but the potential may hide one further in.", "rates": {"about": "By transition-state theory, at kT/h over the highest in free energy of the top and the two sides, with no tunnelling, diffusion or count of equivalent paths. Where two fragments meet, a constant is per site, and is to be multiplied by both coverages. The adsorbate's atoms vibrate harmonically on a rigid slab, with imaginary modes and those under 50 cm⁻¹ raised to that, which understates the entropy of what is loosely bound. They leave out the layer's own vibrations and the entropy of its arrangements. The products apart have no energy here, so no rise to them is counted.", "°C": [200, 300, 400], "forward": {"rev-vdW-DF2_zero_point_change_to_the_top_eV": -0.03, "rev-vdW-DF2_prefactor_over_the_top_at_300_°C_per_s": "7.6e+12", "log10_rate_constant_per_s": {"rev-vdW-DF2": [10.3, 10.8, 11.1], "r²SCAN+rVV10": [11.0, 11.3, 11.6], "optB88-vdW": [10.6, 11.0, 11.3], "RPBE": [9.8, 10.4, 10.8], "range": [1.2, 0.9, 0.8], "range_without_RPBE": [0.7, 0.5, 0.5]}}, "from_the_gas": {"about": "Of an ideal gas that is trapped at every collision, and then either leaves or takes this step, on 15 sites a nm². It assumes a free way to where the path begins, which may be a ready hole in the layer, so the real chance may be orders of magnitude lower.", "collisions_per_site_and_s_at_10_Pa": [5900.0, 5400.0, 4900.0], "log10_chance_per_collision_if_the_way_in_is_free": {"rev-vdW-DF2": [0.0, 0.0, 0.0], "r²SCAN+rVV10": [0.0, 0.0, 0.0], "optB88-vdW": [0.0, 0.0, 0.0], "RPBE": [0.0, 0.0, 0.0], "range": [0.0, 0.0, 0.0], "range_without_RPBE": [0.0, 0.0, 0.0]}}}, "in_rev-vdW-DF2": {"apart": {"MoOF4*": "Mo to 4 Mo; F to 1 Mo (×2); O to 3 Mo"}, "along_the_path": {"before": {"eV_against_the_top_on_the_structures_mesh": -0.18, "parting_Mo1–O6_Å": 2.72, "bonded": "Mo to 3 Mo; F to 1 Mo; F to 2 Mo; O to 3 Mo"}, "top": {"eV_against_the_top_on_the_structures_mesh": 0.0, "parting_Mo1–O6_Å": 2.96, "bonded": "Mo to 3 Mo; F to 1 Mo; F to 2 Mo; O to 3 Mo"}, "after": {"eV_against_the_top_on_the_structures_mesh": -0.59, "parting_Mo1–O6_Å": 3.58, "bonded": "Mo to 4 Mo; F to 1 Mo (×2); O to 3 Mo"}}, "at_the_top": {"bonds_to_the_slab_Å": {"Mo1–Mo(s)": [2.62, 2.67, 2.81], "F3–Mo(s)": [2.43], "F4–Mo(s)": [2.2, 2.32], "O6–Mo(s)": [1.99, 2.06, 2.09]}, "own_bonds_Å": {"Mo1–F2": 1.88, "Mo1–F3": 1.93, "Mo1–F4": 2.14, "Mo1–F5": 1.94}, "bader_charge_e": -2.04, "bader_charges_e": {"Mo1": 1.58, "F2": -0.6, "F3": -0.65, "F4": -0.7, "F5": -0.64, "O6": -1.03}, "work_function_eV": {"the_layer_alone": 4.84, "with_it": 5.29}, "wavenumbers_cm-1": "117i 71 91 110 123 143 154 195 218 238 340 365 381 388 517 536 572 623", "to_the_nearest_spectators_Å": ["F3–H(l) 2.29", "F3–H(l) 2.38", "O6–H(l) 2.66"], "structure_Å": "Mo1 0.00 0.00 2.21; F2 -1.01 1.27 3.16; F3 1.67 0.93 2.49; F4 1.24 -1.70 1.84; F5 -1.10 -1.57 2.51; O6 -2.79 0.12 1.21; Mo(s) -1.23 0.97 0.11; Mo(s) -0.27 -1.58 0.08; Mo(s) 1.49 1.05 0.07; Mo(s) 2.41 -1.62 -0.02; Mo(s) -4.01 1.04 -0.05; Mo(s) -2.98 -1.53 0.00; H(l) 2.98 -0.02 0.87; H(l) 1.91 2.84 1.09; H(l) -5.44 0.07 1.06"}}, "doubts": ["Some of these results are doubtful; see the notes after them."], "notes_on_the_results": {"doubts": ["On PET-MAD 55 of 112 starts of MoOF4* on the clean face broke up, so it may split as it lands. Its state is only the lowest that stayed whole."]}, "run_times": ["a search for a fragment's layers with the learned potential PET-MAD (90 atoms): 822 s on 16 vCPUs (AMD EPYC).", "anneals by molecular dynamics, and relaxations with a learned potential, and not DFT (76 atoms): 95 s on one shared H100.", "relaxations with a learned potential, and not DFT (76 atoms): 1 s on one shared H100.", "rev-vdW-DF2 relaxation of a slab in our DFT code, 4 runs (76 atoms): 32 to 35 s each on 16 vCPUs (AMD EPYC).", "rev-vdW-DF2 single point on a slab in our DFT code, with a search for lower electronic states, 3 runs (76 to 82 atoms): 19 to 699 s each on 16 vCPUs (AMD EPYC, Intel Xeon).", "a search for a fragment's poses with the learned potential PET-MAD (70 atoms): 1,180 s on 16 vCPUs (AMD EPYC).", "a search for a step's saddles with the learned potential PET-MAD, 2 runs (70 to 82 atoms): 781 to 1,635 s each on 16 vCPUs (AMD EPYC).", "a search for a fragment's poses among spectators with the learned potential PET-MAD (82 atoms): 537 s on 16 vCPUs (Intel Xeon).", "rev-vdW-DF2 search for a saddle and its ends in our DFT code, with the learned potential PET-MAD choosing the steps, 2 runs (82 atoms): 424 to 1,331 s each on 16 vCPUs (AMD EPYC, Intel Xeon).", "r²SCAN+rVV10 single point on a slab in our DFT code, with a search for lower electronic states, 2 runs (76 to 82 atoms): 212 to 247 s each on 16 vCPUs (AMD EPYC, Intel Xeon).", "optB88-vdW single point on a slab in our DFT code, with a search for lower electronic states, 2 runs (76 to 82 atoms): 38 to 94 s each on 16 vCPUs (AMD EPYC, Intel Xeon).", "RPBE single point on a slab in our DFT code, with a search for lower electronic states, 2 runs (76 to 82 atoms): 36 to 43 s each on 16 vCPUs (AMD EPYC).", "rev-vdW-DF2 force constants of an adsorbate by finite differences in our DFT code (82 atoms): 537 s on 16 vCPUs (Intel Xeon)."]}